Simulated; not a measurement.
{"formula": "KCu5V3O13", "space_group": "P-1", "property": "effective masses", "method": {"name": "r²SCAN without spin–orbit coupling or phonons, as the bare bands' conductivity masses, averaged over each edge's carriers at 300 K", "program": "The DFT code and BoltzTraP2 26.3.1"}, "notes": ["A carrier's mass is the harmonic mean over directions.", "The distance to the next band is the least at one k-point, among the states within 0.1 eV of the edge.", "The moments are held in their order, which a real crystal may have lost at 300 K. Another order, even of nearly the same energy, can halve or double a heavy mass.", "Values are capped at 50 mₑ. A heavier mass is only rough, and the interpolation's noise can make it far too light.", "The remaining notes are on the crystal's structure and ground state.", "r²SCAN can choose the wrong magnetic order, or give one to a crystal that really has none."], "caution": "Some of these results are doubtful; see the notes after them.", "structure": {"cell": {"a": 6.052, "b": 8.212, "c": 10.689, "alpha": 97.85, "beta": 92.78, "gamma": 90.4}, "sites": [["K", "2i", 0.246, 0.0199, 0.4006], ["Cu", "2i", 0.0038, 0.6019, 0.7722], ["Cu", "2i", 0.221, 0.1089, 0.1027], ["Cu", "2i", 0.258, 0.307, 0.6449], ["Cu", "2i", 0.2773, 0.3549, 0.9395], ["Cu", "2i", 0.489, 0.3943, 0.2335], ["V", "2i", 0.2414, 0.6253, 0.4941], ["V", "2i", 0.2544, 0.6834, 0.1193], ["V", "2i", 0.26, 0.9715, 0.7874], ["O", "2i", 0.0048, 0.7299, 0.4681], ["O", "2i", 0.019, 0.6256, 0.1874], ["O", "2i", 0.0254, 0.8453, 0.7787], ["O", "2i", 0.2351, 0.3431, 0.1166], ["O", "2i", 0.2323, 0.8848, 0.1174], ["O", "2i", 0.2478, 0.5499, 0.656], ["O", "2i", 0.2522, 0.0769, 0.663], ["O", "2i", 0.2552, 0.464, 0.3812], ["O", "2i", 0.2796, 0.1148, 0.9238], ["O", "2i", 0.2691, 0.5913, 0.9658], ["O", "2i", 0.4555, 0.7484, 0.4805], ["O", "2i", 0.4836, 0.8453, 0.7767], ["O", "2i", 0.4914, 0.3647, 0.798]], "relaxed_in": "r²SCAN", "starting_structure": "a measured one from the Crystallography Open Database"}, "values": {"electron_mass_mₑ": 5.3, "electron_masses_by_direction_mₑ": {"at 3° from [110]": 2.6, "at 20° from [1−10]": 6.4, "at 2° from the normal to the ab plane": "over 50"}, "electron_density_of_states_mass_mₑ": 4.6, "effective_density_of_conduction_states_at_300_K_per_cm3": 2.4e+20, "distance_to_the_next_conduction_band_of_its_spin_eV": 0.02, "hole_mass_mₑ": 33, "hole_masses_by_direction_mₑ": {"at 18° from a": 17, "at 17° from the normal to the ac plane": 50, "at 15° from c": "over 50"}, "hole_density_of_states_mass_mₑ": 14, "effective_density_of_valence_states_at_300_K_per_cm3": 1.4e+21, "distance_to_the_next_valence_band_of_its_spin_eV": 0.01}, "ground_state": {"method": "r²SCAN", "program": "dft", "energy_above_hull_meV_per_atom": 12, "magnetic_order": "antiferromagnetic"}, "notes_on_the_results": {"notes": ["Electrons: 2.59 mₑ at 3° from [110], 6.40 at 20° from [1−10] and 50 at 2° from the normal to the ab plane, with a harmonic mean of 5.34. Their density-of-states mass, with all bands and valleys, is 4.56 mₑ. At the edge's own wavevector, the next band of its spin lies 0.16 eV higher. Among the states within 0.1 eV of the edge, that vertical distance falls to about 0.02 eV.", "Holes: 16.7 mₑ at 18° from a, 49.6 at 17° from the normal to the ac plane and 83 at 15° from c, with a harmonic mean of 32.5. Their density-of-states mass, with all bands and valleys, is 14.3 mₑ. At the edge's own wavevector, the next band of its spin lies 0.07 eV lower. Among the states within 0.1 eV of the edge, that vertical distance falls to about 0.01 eV.", "The gap of these bands, 0.94 eV, is well under HSE06's, 3.27, but HSE06 can overstate the gaps of such compounds, so either may be the nearer.", "The magnetic cell is twice as large as the crystal's primitive cell. That folds the bands, so the next band can be the same one, brought from another wavevector.", "The remaining notes are on the crystal's structure and ground state.", "Without a U, the gap in r²SCAN of a compound with moments on an open d shell can be several times too narrow."], "on_the_method": {"known_error": "We have no test on magnets or on bands as narrow as its electrons' and holes', whose masses depend strongly on the functional, and whose real carriers often hop as small polarons."}}, "run_times": {"this_property": ["r²SCAN single point with band energies, 10 runs (88 atoms, 45 k-points, spin-polarised): from 63 s (bands at 1 k-point) to 6.8 min (bands at 104 k-points) on 16 vCPUs (AMD EPYC), summing to 43 min.", "BoltzTraP2, band interpolation and Boltzmann transport (88 atoms, 44 bands, 214 irreducible k-points): 6 s on 4 vCPUs (Intel Xeon).", "Together these used 11 vCPU-hours."]}}